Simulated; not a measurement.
{"formula": "KMnOsO6", "space_group": "P312", "property": "Bader charges", "method": {"name": "r²SCAN, with Bader's analysis of the density", "program": "our DFT code", "known_error": "In our tests on over 100 crystals, our DFT code's and VASP's mean charges of an element differed by 0.01 e in the median, and by about 0.3 e at most, in perchlorates, where our DFT code's match a calculation with all the electrons."}, "notes": ["A Bader charge is not an oxidation state: in a salt it's usually smaller, and in an alloy it also counts how the atoms share the space.", "Our own script averages the atoms' charges, and gives any maximum of the density on a bond between two like atoms of a non-metal or metalloid to those atoms.", "The values leave out spin–orbit coupling.", "The remaining notes are on the crystal's structure and ground state.", "With spin–orbit coupling a gap in r²SCAN is usually too narrow, so it needn't be nearer the real one than the gap without.", "The magnetic orders were compared without spin–orbit coupling, which is strong on Os, and can change which is lowest.", "r²SCAN can choose the wrong magnetic order, or give one to a crystal that really has none."], "caution": "The crystal's structure or ground state is in some doubt; see the notes after the results.", "structure": {"cell": {"a": 5.065, "c": 5.887}, "sites": [["K", "1a", 0, 0, 0], ["Mn", "1d", "1/3", "2/3", 0.5], ["Os", "1f", "2/3", "1/3", 0.5], ["O", "6l", 0.3954, 0, 0.6794]], "relaxed_in": "r²SCAN", "starting_structure": "a calculated one from the Alexandria database"}, "values": {"mean_charges_e": {"K": 0.91, "Mn": 1.99, "Os": 2.73, "O": -0.94}, "mean_basin_volumes_Å3": {"K": 20.7, "Mn": 6.6, "Os": 9.7, "O": 15.1}}, "ground_state": {"method": "r²SCAN", "program": "our DFT code", "energy_above_hull_meV_per_atom": 70, "magnetic_order": "antiferromagnetic"}, "notes_on_the_results": {"notes": ["The basins leave out 2% of the cell, where the density is under 0.001 electrons per bohr³.", "The remaining notes are on the crystal's structure and ground state.", "In its magnetic order, a distortion shifts atoms by up to 0.06 Å, which is averaged out in the structure that is given.", "The ground state's band edges weren't searched for again with spin–orbit coupling, so its gap with that may be too wide.", "Without a U, the gap in r²SCAN of a compound with moments on an open d shell can be several times too narrow."]}, "run_times": {"this_property": ["Our DFT code, r²SCAN single point with Bader charges (36 atoms, 128 k-points, spin-polarised): 4.7 min on 16 vCPUs (Intel Xeon)."]}}